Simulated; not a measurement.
{"formula": "LaPt2In2", "space_group": "I4/mmm", "property": "optical response and colour of a metal", "method": {"name": "r²SCAN", "program": "dft", "known_error": "In our tests on 21 metals, its reflectance near 633 nm missed the measured one by 4 percentage points in the median, but by 19 to 28 in copper, TiN and AuAl₂, and in an earlier test by 38 in VN."}, "notes": ["The spectrum is that of independent particles, without local fields or spin–orbit coupling. The free electrons' damping isn't calculated, but taken as 0.1 eV. The transitions between bands are smeared by 0.1 eV, and their lifetimes, which would smooth peaks and dips, are left out.", "A reflectance is a flat surface's at normal incidence, and the colour is that of its mirror reflection in daylight. They and ε are means over polarisations. The film is free-standing and has that mean ε, and the sunlight is AM1.5G. The sphere is far smaller than the wavelength, and a value for a range is a mean over photon energy. The dip is the lowest clear local minimum from 390 to 750 nm, and its place is only rough.", "r²SCAN misplaces the f levels of La, so the transitions from or to them are unreliable.", "The lowest plasmon is taken as the first energy at which ε₁ rises through zero with an ε₂ under 2, or under 5 if that zero is sharp. The strongest peak of energy loss can lie far higher. Over 8 eV ε₁ often grazes zero, so the plasmon can be many eV wide, and another zero could have counted. Its energy hasn't been tested against measurement."], "structure": {"cell": {"a": 4.324, "c": 12.114}, "sites": [["La", "2a", 0, 0, 0], ["Pt", "4e", 0, 0, 0.3911], ["In", "4d", 0, 0.5, 0.25]], "relaxed_in": "r²SCAN", "starting_structure": "a calculated one from the Alexandria database"}, "values": {"unscreened_plasma_energy_of_free_electrons_eV": 5.5, "least_unscreened_plasma_energy_over_polarisations_eV": 4.91, "polarisation_of_plasmon_and_onset": "across c", "lowest_plasmon_eV": 12.27, "interband_onset_eV": null, "reflectance_percent": {"450 nm": 45, "550 nm": 36, "633 nm": 50, "650 nm": 52}, "permittivity_at_633_nm": {"ε1": -3.1, "ε2": 8.9}, "dip_in_reflectance": {"wavelength_nm": 550, "reflectance_percent": 36}, "interband_ε2": {"0.5 eV": 71, "0.75 eV": 41, "1 eV": 20, "1.25 eV": 16, "1.5 eV": 10, "2 eV": 8.4, "3 eV": 14, "5 eV": 7.2}, "plasmonic_quality_−ε1/ε2_at_633_nm": 0.34, "colour_CIELAB": {"L*": 69, "a*": 11, "b*": -5, "C*": 12}, "sunlight_absorbed_by_an_opaque_piece_percent": 38, "daylight_through_a_10_nm_film_percent": 43, "width_of_hyperbolic_range_eV": 0.0, "absorption_of_a_small_sphere_in_water_um2_per_um3": {"400 to 700 nm": 20, "700 to 1350 nm": 6.9}, "mean_interband_ε2_from_800_to_2500_nm": 28}, "ground_state": {"method": "r²SCAN", "program": "dft", "energy_above_hull_meV_per_atom": 25, "magnetic_order": "none"}, "notes_on_the_results": {"notes": ["The free electrons' plasma energy is 5.50 eV (5.8 across c and 4.9 along c). The plasmon is given for light polarised across c, where the crystal conducts best. That polarisation's ε₁ first rises through zero at 2.17 eV, but with an ε₂ of 7.0 that is too damped to count as a plasmon. The lowest zero that is sharp, or has little loss, is the plasmon at 12.27 eV.", "Up to 8 eV, the mean ε₂ of the transitions between bands has local peaks of 14 at 2.9 eV and 5.8 at 7.2 eV. For light polarised across c, the ε₂ of the transitions between bands is already over 1 at 0.3 eV, the lowest energy that is looked at, so no onset is given. A clear window, in which it stays under 1 just above the plasmon, is looked for only where the plasmon lies under 5 eV.", "At 633 nm, depending on the polarisation, it reflects 51% across c and 47% along c, a contrast of 4 points.", "Between 0.5 and 5 eV, a small sphere of it in water absorbs with its most prominent peak at 2.08 eV, where its cross-section for each volume is 26 μm² per μm³ and ε is −1.7 + 7.2i for the polarisation that absorbs most. By 5 eV that cross-section has risen further, to 80. The sphere's plasmon needs ε₁ near −3.5 and a small ε₂.", "From 4.11 eV to 4.82 eV, ε₁ is negative for one polarisation and positive for another, and that is the widest of several such stretches. But to count as hyperbolic it has to be larger in size than ε₂ in both, and no such range is 0.05 eV wide. Within that stretch it comes nearest at 4.36 eV, where ε is 1.2 + 7.5i across c and −4.0 + 6.6i along c.", "The remaining notes are on the crystal's structure and ground state.", "The crystal lies 25 meV per atom above another structure of this formula, one built by analogy with a form of PrPt₂In₂, in space group P2_1/m."]}, "run_times": {"this_property": ["r²SCAN single point with independent-particle optics (5 atoms, 512 k-points, 94 bands, k·p interpolation between the k-points): 62 s on 4 vCPUs (Intel Xeon)."]}}